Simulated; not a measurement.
{"formula": "Cs2DyCl5", "space_group": "Pnma", "property": "surface energy and band edges", "of": {"face": "(0 0 1)", "termination": "Cs, with Cl at 0.09 Å and 2 Cl at 1.34 Å beneath it as cut"}, "method": {"name": "r²SCAN+rVV10 on a slab, with HSE06 for the band edges that are marked so", "program": "our DFT code", "known_error": "In our tests on ten faces, ionisation energies were on average 0.4 eV off in HSE06 and 0.8 in r²SCAN, and up to 1.1 and 1.7 too low (MgO), and seven faces' affinities 0.3 and 0.4 eV off on average, and up to 0.9 and 1.2; the surface energy is untested."}, "notes": ["The cut breaks 11.6 Cs–Cl (3.43 to 3.59 Å) bonds per nm², for the two new faces together.", "The band edges leave out the 4f levels of Dy, which may really lie in the gap and set the ionisation energy or the affinity.", "The slab is bare and stoichiometric. A learned potential (PET-OMat) chose its cut and starting positions, from which r²SCAN+rVV10 relaxed it, with its middle held. A reconstruction may have been missed.", "The remaining notes are on the crystal's structure and ground state.", "Dy is calculated as trivalent, with its 4f electrons held in the core, so their moment and levels are left out. Its PAW file is pslibrary's, regenerated with an added f projector that was set by agreement with VASP.", "The gap in r²SCAN+rVV10 is usually too narrow, but the 4f levels that are left out, above all Pr's and Tb's, can really lie inside a wide gap, and make the real one narrower still."], "values": {"surface_energy_J_per_m2": 0.17, "ionisation_energy_eV": 6.59, "electron_affinity_eV": 1.32, "ionisation_energy_hse06_eV": 7.15, "electron_affinity_hse06_eV": 1.0, "gap_at_face_eV": 5.28, "tensile_surface_stress_averaged_over_directions_N_per_m": 0.1, "outer_atoms_move_out_from_slab_middle_A": {"Cs": -0.16}}, "structure": {"cell": {"a": 9.359, "b": 7.399, "c": 15.139}, "sites": [["Cs", "4c", 0.029, 0.25, 0.2087], ["Cs", "4c", 0.3299, 0.25, 0.9157], ["Dy", "4c", 0.3162, 0.25, 0.5668], ["Cl", "4a", 0, 0, 0], ["Cl", "4c", 0.205, 0.25, 0.4075], ["Cl", "4c", 0.4837, 0.25, 0.7029], ["Cl", "8d", 0.1577, 0.5093, 0.6204]], "relaxed_in": "r²SCAN+rVV10", "starting_structure": "a measured one from the Crystallography Open Database", "slab": {"atoms": 64, "thickness_A": 30.3, "surface_cell": {"a": 7.4, "b": 9.36, "gamma": 90.0}}}, "ground_state": {"method": "r²SCAN+rVV10", "program": "our DFT code", "energy_above_hull_meV_per_atom": 0, "magnetic_order_without_4f_moments": "none"}, "run_times": {"this_property": ["The learned potential PET-OMat, first guess at the structure, which DFT may not use (32 atoms): 11 s on 4 vCPUs (Intel Xeon).", "The learned potential PET-OMat, screening and relaxations of candidate slabs, 3 runs (at most 128 atoms): from 1.9 min (1 face) to 10 min (13 faces) on 16 vCPUs (AMD EPYC), summing to 16 min.", "Our DFT code, r²SCAN+rVV10 relaxation in a fixed cell, 6 runs (cell with vacuum): from 57 s (32 atoms, 6 k-points, 5 steps) to 3.5 min (96 atoms, 6 k-points, 5 steps) on 16 vCPUs (Intel Xeon), summing to 11 min.", "Our DFT code, r²SCAN+rVV10 single point, 10 runs: from 12 s (32 atoms, 18 k-points) to 2.6 min (96 atoms, 6 k-points, cell with vacuum) on 16 vCPUs, summing to 7.5 min.", "Our DFT code, r²SCAN+rVV10 single point (32 atoms, 4 k-points, cell with vacuum): 51 s on 4 vCPUs (Intel Xeon).", "Our DFT code, r²SCAN+rVV10 single point with band energies, 2 runs (bands at 14 k-points, cell with vacuum): 3.2 min (64 atoms, 9 k-points) and 6.2 min (96 atoms, 6 k-points) on 16 vCPUs (Intel Xeon).", "Our DFT code, r²SCAN+rVV10 single point with band energies (32 atoms, 8 k-points, bands at 1 k-point): 56 s on 4 vCPUs (Intel Xeon).", "Our DFT code, HSE06 single point with band energies (32 atoms, 4 k-points, bands at 2 k-points): 3.0 min on 32 vCPUs (Intel Xeon).", "Our DFT code, HSE06 single point (32 atoms, 4 k-points, cell with vacuum): 6.9 min on 16 vCPUs (Intel Xeon).", "Our DFT code, HSE06 single point (64 atoms, 2 k-points, cell with vacuum): 15 min on 32 vCPUs (Intel Xeon).", "Together these used 23 vCPU-hours.", "These runs were for 4 cuts of its faces together."]}}